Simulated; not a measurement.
{"formula": "PdTe2", "space_group": "P-3m1", "property": "relaxed structure and ground state", "method": {"name": "vdW-DF2", "program": "VASP 6.6.1", "in_general": "The crystal is relaxed with density functional theory in VASP, a plane-wave PAW code, using vdW-DF2, a nonlocal van der Waals functional, with spin. DFT starts from a learned potential's guess (PET-MAD or PET-OMat) where that lies near the starting structure, and from the starting structure too where the guess goes far. A few collinear magnetic orders are tried wherever a moment survives, and the relaxation keeps the starting symmetry unless such an order lowers it. All this is at 0 K, for perfectly ordered crystals, without zero-point energy, spin–orbit coupling or a Hubbard U. VASP gives the energies, forces and stresses, and our own optimiser moves the atoms and the cell, with the stress corrected for the finite cutoff."}, "values": {"volume_Å3_per_atom": 28.97, "density_g_per_cm3": 6.91, "formation_energy_eV_per_atom": -0.238, "band_gap_eV": 0.0, "magnetic_order": "none"}, "structure": {"cell": {"a": 4.231, "c": 5.606}, "sites": [["Pd", "1a", 0, 0, 0], ["Te", "2d", "1/3", "2/3", 0.2559]], "relaxed_in": "vdW-DF2", "starting_structure": "a measured one from the Crystallography Open Database", "before_relaxation": {"space_group": "P-3m1", "cell": {"a": 4.024, "c": 5.113}, "sites": [["Pd", "1a", 0, 0, 0], ["Te", "2d", "1/3", "2/3", 0.2663]]}}, "measured": ["Measured at 113 K: a = 4.024 Å and c = 5.113 Å (Pell et al., Acta Crystallographica C, 1996; COD 2004955). The relaxed volume is 21.2% larger. In the measured cell, the relaxed fractional coordinates put every atom within 0.06 Å of its measured place. One Te atom's 3 nearest Te in the measured crystal lie at a mean of 3.33 Å, and in the relaxed one the same atoms lie at a mean of 3.67 Å. Either the calculation or the measurement may be at fault, since published coordinates are often much less sure than the cell."], "notes_on_the_results": {"notes": ["Relaxed PdTe₂: space group P-3m1, 3 atoms in the primitive cell, 28.97 Å³ per atom, 6.91 g/cm³", "Neighbours: Pd has 6 Te at 2.83 Å [PdTe₆ octahedron, angles 83 to 97°]. Te has 3 Pd at 2.83 Å.", "The strongest bonds, judged by their lengths, form layers, and the shortest contact between those is Te–Te at 3.67 Å.", "Formation energy: −0.238 eV per atom, from fcc Pd (space group Fm-3m, ferromagnetic in vdW-DF2, unlike the real metal) and trigonal Te (space group P3_121).", "Magnetism: no moments. No lower state came from starting with parallel spins.", "Band gap (vdW-DF2): none, so it is a metal. The density of states at the Fermi level, averaged over about 0.1 eV, is 0.54 per eV per atom."]}, "run_times": {"this_calculation": ["VASP, vdW-DF2 single point, 3 runs (3 atoms, light settings): from 16 s (288 k-points) to 44 s (288 k-points, spin-polarised) on 16 vCPUs (AMD EPYC), summing to 87 s.", "The learned potential PET-OMat, finite-difference Hessian to precondition DFT's relaxation, 2 runs (3 atoms): 10 to 11 s each on 4 vCPUs (AMD EPYC).", "VASP, vdW-DF2 relaxation, 2 runs (3 atoms): 4.1 min (288 k-points, 5 steps) and 5.0 min (1,690 k-points, 3 steps) on 16 vCPUs (AMD EPYC).", "VASP, vdW-DF2 single point with band energies (3 atoms, 486 k-points, bands at 170 k-points): 76 s on 16 vCPUs (AMD EPYC).", "Together these used 3.2 vCPU-hours."]}}